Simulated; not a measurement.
{"formula": "V3IrN", "space_group": "Cmcm", "property": "Mössbauer parameters", "of": {"nucleus": "193Ir"}, "method": {"name": "r²SCAN", "program": "dft", "known_error": "These runs use the DFT code's usual PAW data, as the ground state did."}, "notes": ["The hyperfine field rests on the calculated magnetic order, leaves out its orbital and dipolar parts, which can be as large, and isn't given as a value. It has hardly been tested at this nucleus, and may be several times off.", "Spin–orbit coupling is left out, which can move the gradients at and beside Ir. In our tests it moved some heavy elements' by next to nothing, and Bi's in Bi₂Se₃ by over half.", "The gradients are those of the magnetic state, whose order, uneven filling of the orbitals or slight distortion can give a site a gradient or an asymmetry that the structure's symmetry forbids."], "caution": "The crystal's structure or ground state is in some doubt; see the notes after the results.", "structure": {"cell": {"a": 2.815, "b": 10.488, "c": 8.04}, "sites": [["V", "4c", 0, 0.029, 0.25], ["V", "8f", 0, 0.3733, 0.0364], ["Ir", "4c", 0, 0.7473, 0.25], ["N", "4a", 0, 0, 0]], "relaxed_in": "r²SCAN", "starting_structure": "a calculated one from the Alexandria database"}, "values": {"sites": {"Ir": {"isomer_shift_mm_per_s": 1.73, "quadrupole_splitting_mm_per_s": 1.58, "Vzz_1e21_V_per_m2": 9.85, "asymmetry": 0.5, "Vzz_axis": "along a (towards a neighbouring Ir)", "contact_hyperfine_field_T": null}}}, "ground_state": {"method": "r²SCAN", "program": "dft", "energy_above_hull_meV_per_atom": 54, "magnetic_order": "antiferromagnetic"}, "notes_on_the_results": {"notes": ["The parameters are for atoms at rest. Velocities are for the γ ray of 73 keV. The splitting has the sign of eQVzz, for the ground level's tabulated quadrupole moment Q of +751 mb (Stone, IAEA, INDC(NDS)-0833, 2021).", "At Ir the calculation gives a contact hyperfine field of size 2.7 T.", "By Löwdin's projections in the DFT code, Ir's d orbitals hold 7.90 electrons, and dxy + dx²−y² − (dxz + dyz)/2 − dz² is +0.02, with z along the axis of Vzz. These counts move charge from anions to cations, so they compare only between sites with like neighbours, and to about 0.03 electron. A positive imbalance makes Vzz more positive, but uneven p orbitals, which aren't counted, often outweigh it.", "The isomer shift is against Ir metal, from the density at the nucleus by a straight line that is fitted to the measured shifts of 7 sites. So few sites make the known error itself unsure, and five of them are complex ions, which we calculated in salts of our own choice.", "The remaining notes are on the crystal's structure and ground state.", "DFT often gives a metal weak moments that the real one lacks, so this one's may not be real.", "In its magnetic order, a distortion shifts atoms by up to 0.01 Å, which is averaged out in the structure that is given."]}, "run_times": {"this_property": ["r²SCAN single point with electric field gradients (20 atoms, 768 k-points, spin-polarised): 3.0 min on 16 vCPUs (Intel Xeon).", "r²SCAN single point with electric field gradients on a coarser k-mesh as a check (20 atoms, 360 k-points, spin-polarised): 2.9 min on 16 vCPUs (Intel Xeon).", "r²SCAN single point (20 atoms, 400 k-points, spin-polarised): 2.5 min on 16 vCPUs (AMD EPYC).", "Together these used 2.2 vCPU-hours."]}}